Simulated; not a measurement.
{"series": "Permittivity and gap: rutile TiO₂ with 1 La for Ti and 1 M for Ti in 16 formula units, in the lowest arrangement found, stress-free", "what_changes": "M", "about": "These values are gathered from the members' own records, and the series may have further members that aren't given here. A pair of members is compared in the methods that have both. The methods disagree on it if two put it in opposite orders, each by more than any stated margin, and it's otherwise too close to tell if one is within that margin. Signs are counted likewise. A percentage is null where the mean size is within the margin. Agreement between methods doesn't show that they're right.", "quantities": [{"quantity": "1000 over the mean static permittivity", "methods_and_checks": ["DFT in VASP at 0 K, in small ordered cells, from structures that the learned potential PET-MAD proposed. Each functional has its own relaxations. A ferroelectric cell's permittivity is that of one frozen domain. So a dopant or strain that makes it more polar can lower it here, and yet raise it at room temperature, by bringing the Curie point nearer. No such permittivity has a check against measurements. Of the checks against measurements that bear on such cells, r²SCAN+rVV10 passed 1 and missed 3, as the members' records say. It missed the check of changes with doping and alloying. A doped cell is one arrangement in one shape of cell, either of which can decide the sign of a change. Undoped rutile TiO₂ is much too soft here. Its permittivity in r²SCAN+rVV10 is about 270 along a and 440 along c, against a measured 90 and 167 at room temperature, and 115 and 251 at 4 K (Samara and Peercy). So it probably turns polar too readily with strain or dopants. In PBEsol even the stress-free crystal distorts, by its vibration at (½, ½, ¼), which the real one doesn't."], "members": [{"member": "P", "note": "By formal charges, its ions' shifts give a polarisation in µC/cm² of 34.5 in r²SCAN+rVV10, 36.8 in PBEsol and 32.1 in the LDA. Its own record lists a doubt.", "r²SCAN+rVV10": 12.6, "PBEsol": 12.7, "LDA": 12.4}, {"member": "Sb", "note": "As the cell repeats, its added Sb and La atoms form endless rows of sites under 4.7 Å apart. By formal charges, its ions' shifts give a polarisation in µC/cm² of 13.8 in r²SCAN+rVV10, 15.6 in PBEsol and 12.2 in the LDA. Its own record lists a doubt.", "r²SCAN+rVV10": 8.7, "PBEsol": 8.8}, {"member": "Ta", "note": "By formal charges, its ions' shifts give a polarisation in µC/cm² of 18.3 in r²SCAN+rVV10, 21.1 in PBEsol and 16 in the LDA. Its own record lists a doubt.", "r²SCAN+rVV10": 7.5, "PBEsol": 6.9, "LDA": 7.7}, {"member": "V", "note": "By formal charges, its ions' shifts give a polarisation in µC/cm² of 6.2 in r²SCAN+rVV10, 6 in PBEsol and 6.4 in the LDA. Its own record lists a doubt.", "r²SCAN+rVV10": 7.3, "PBEsol": 6.3, "LDA": 6.9}]}, {"quantity": "the permittivity between fields of ±1 MV/cm along the most polarisable axis", "methods_and_checks": ["DFT in VASP at 0 K, in small ordered cells, from structures that the learned potential PET-MAD proposed. Each functional has its own relaxations. Of the checks against measurements that bear on such cells, r²SCAN+rVV10 passed none and missed 1, as the members' records say. A doped cell is one arrangement in one shape of cell, either of which can decide the sign of a change."], "members": [{"member": "P", "note": "Its own record lists a doubt.", "r²SCAN+rVV10": 107.0, "PBEsol": 104.0, "LDA": 114.0}, {"member": "Sb", "note": "As the cell repeats, its added Sb and La atoms form endless rows of sites under 4.7 Å apart. The field switches it in every functional. Its own record lists a doubt.", "r²SCAN+rVV10": 225.0, "PBEsol": 248.0, "LDA": 210.0}, {"member": "Ta", "note": "Its own record lists a doubt.", "r²SCAN+rVV10": 183.0, "PBEsol": 195.0, "LDA": 194.0}, {"member": "V", "note": "Its own record lists a doubt.", "r²SCAN+rVV10": 202.0, "PBEsol": 217.0, "LDA": 234.0}], "agreement": {"margin": 6.3, "all methods": {"on_each_member's_sign": {"agree": 4, "disagree": 0}, "on_each_pair's_order": {"agree": 5, "disagree": 1}}, "PBEsol against r²SCAN+rVV10": {"on_each_member's_sign": {"agree": 4, "disagree": 0}, "on_each_pair's_order": {"agree": 6, "disagree": 0}, "mean_difference": 11.8, "mean_absolute_difference_as_percent_of_the_mean_size": 7.4, "mean_absolute_difference_in_changes_between_members_as_percent_of_their_mean_size": 21.7}, "LDA against r²SCAN+rVV10": {"on_each_member's_sign": {"agree": 4, "disagree": 0}, "on_each_pair's_order": {"agree": 5, "disagree": 1}, "mean_difference": 8.75, "mean_absolute_difference_as_percent_of_the_mean_size": 9.1, "mean_absolute_difference_in_changes_between_members_as_percent_of_their_mean_size": 38.9}}}, {"quantity": "the gap, in eV", "methods_and_checks": ["DFT in VASP at 0 K, in small ordered cells, from structures that the learned potential PET-MAD proposed. Each functional has its own relaxations, but for the hybrids and any G₀W₀, which are on the r²SCAN+rVV10 structures. Of the checks against measurements that bear on such cells, HSE06 passed 1 and missed none, as the members' records say. A doped cell is one arrangement in one shape of cell, either of which can decide the sign of a change."], "members": [{"member": "P", "note": "Its own record lists a doubt.", "r²SCAN+rVV10": 2.54, "PBEsol": 2.2, "LDA": 2.1, "HSE06": 3.72, "dielectric-dependent hybrid": 3.55}, {"member": "Sb", "note": "As the cell repeats, its added Sb and La atoms form endless rows of sites under 4.7 Å apart. Its own record lists a doubt.", "r²SCAN+rVV10": 2.25, "PBEsol": 1.88, "LDA": 1.83, "HSE06": 3.48, "dielectric-dependent hybrid": 3.21}, {"member": "Ta", "note": "Its own record lists a doubt.", "r²SCAN+rVV10": 2.35, "PBEsol": 2.03, "LDA": 1.92, "HSE06": 3.54, "dielectric-dependent hybrid": 3.27}, {"member": "V", "note": "Its own record lists a doubt.", "r²SCAN+rVV10": 2.13, "PBEsol": 1.85, "LDA": 1.77, "HSE06": 3.24, "dielectric-dependent hybrid": 3.01}], "agreement": {"margin": 0.02, "all methods": {"on_each_member's_sign": {"agree": 4, "disagree": 0}, "on_each_pair's_order": {"agree": 6, "disagree": 0}}, "PBEsol against r²SCAN+rVV10": {"on_each_member's_sign": {"agree": 4, "disagree": 0}, "on_each_pair's_order": {"agree": 6, "disagree": 0}, "mean_difference": -0.328, "mean_absolute_difference_as_percent_of_the_mean_size": 14.1, "mean_absolute_difference_in_changes_between_members_as_percent_of_their_mean_size": 21.8}, "LDA against r²SCAN+rVV10": {"on_each_member's_sign": {"agree": 4, "disagree": 0}, "on_each_pair's_order": {"agree": 6, "disagree": 0}, "mean_difference": -0.412, "mean_absolute_difference_as_percent_of_the_mean_size": 17.8, "mean_absolute_difference_in_changes_between_members_as_percent_of_their_mean_size": 18.8}, "HSE06 against r²SCAN+rVV10": {"on_each_member's_sign": {"agree": 4, "disagree": 0}, "on_each_pair's_order": {"agree": 6, "disagree": 0}, "mean_difference": 1.18, "mean_absolute_difference_as_percent_of_the_mean_size": 50.8, "mean_absolute_difference_in_changes_between_members_as_percent_of_their_mean_size": 27.8}, "dielectric-dependent hybrid against r²SCAN+rVV10": {"on_each_member's_sign": {"agree": 4, "disagree": 0}, "on_each_pair's_order": {"agree": 6, "disagree": 0}, "mean_difference": 0.942, "mean_absolute_difference_as_percent_of_the_mean_size": 40.7, "mean_absolute_difference_in_changes_between_members_as_percent_of_their_mean_size": 32.3}}}]}